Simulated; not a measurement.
{"formula": "Ti4CuZn", "space_group": "P4/mmm", "property": "relaxed structure and formation energy", "method": {"name": "r²SCAN", "program": "dft", "known_error": "On alloys and other crystals with few anions or none in our tests, it missed measured formation enthalpies by 0.05 eV per atom and volumes by 1.5% on average. Its competing phases and elements may have used one too. Put on one zero, their energies agreed within 0.13 meV per atom in nine of ten, but about one magnetic run in fifty ended in another state."}, "notes": ["A learned potential took the relaxation's first steps, and DFT finished it. No distortion of lower symmetry was looked for, except any that an order of spins or orbitals brings, so the crystal may be unstable against one.", "The hull is built from a list of measured and predicted phases of these elements, in the same method. Most of those were relaxed by a learned potential and then loosely by DFT, which in a few left the potential's cell as it was.", "In our tests the cohesive energies of 22 transition metals missed by 0.4 eV per atom on average, and a compound carries its elements' errors in proportion.", "The states at the Fermi level are averaged over about 0.1 eV.", "A label such as Ti1 counts that element's sites, in the structure's order.", "The formation energy is relative to ω-Ti (lower in r²SCAN than its usual form), fcc Cu and hcp Zn.", "Our list of phases has no other structure of this formula, so none was compared."], "values": {"formation_energy_eV_per_atom": -0.146, "energy_above_hull_meV_per_atom": 1, "cohesive_energy_eV_per_atom": 4.16, "band_gap_eV": 0.0, "states_at_fermi_level_per_eV_per_atom": 0.7, "unenhanced_sommerfeld_coefficient_mJ_per_K2_per_mol_of_atoms": 1.64, "density_g_per_cm3": 5.67, "volume_Å3_per_atom": 15.64, "magnetic_order": "none", "dimensions_of_bonding": 3, "is_polar": false, "nearest_neighbours_Å": {"Ti–Cu": 2.69, "Ti–Zn": 2.75}, "neighbours": {"Ti1": "4 Zn at 2.75 Å and 8 Ti (4 at 2.82 and 4 at 2.95 Å) [cuboctahedron]", "Ti2": "4 Cu at 2.69 Å and 9 Ti (4 at 2.82, 4 at 2.95 and 1 at 3.41 Å)", "Cu": "8 Ti at 2.69 Å and 4 Cu at 2.95 Å [cuboctahedron]", "Zn": "8 Ti at 2.75 Å and 4 Zn at 2.95 Å [cuboctahedron]"}, "lowest_mixture_of_other_formulas": [{"formula": "Ti8Cu3Zn", "space_group": "P4/mmm", "share_of_atoms": 0.667, "formation_energy_eV_per_atom": -0.131, "structure_is_by_analogy": true}, {"formula": "Ti2Zn", "space_group": "I4/mmm", "share_of_atoms": 0.333, "formation_energy_eV_per_atom": -0.18, "structure_is_from": "the Materials Project"}], "energy_above_that_mixture_meV_per_atom": 1}, "structure": {"cell": {"a": 2.949, "c": 10.789}, "sites": [["Ti", "2g", 0, 0, 0.3334], ["Ti", "2h", 0.5, 0.5, 0.1579], ["Cu", "1a", 0, 0, 0], ["Zn", "1d", 0.5, 0.5, 0.5]], "relaxed_in": "r²SCAN", "before_relaxation": {"source": "a calculated one from the Open Quantum Materials Database", "space_group": "P4/mmm", "cell": {"a": 2.979, "c": 10.593}, "sites": [["Ti", "2g", 0, 0, 0.3323], ["Ti", "2h", 0.5, 0.5, 0.1602], ["Cu", "1a", 0, 0, 0], ["Zn", "1d", 0.5, 0.5, 0.5]]}}, "notes_on_the_results": {"notes": ["The relaxed crystal is itself among the listed phases, one from OQMD.", "No lower state came from starting with parallel spins."]}, "run_times": {"relaxation_and_ground_state": ["The learned potential PET-MAD, first guess at the structure, which DFT may not use (6 atoms): 12 s on 4 vCPUs (AMD EPYC).", "r²SCAN single point, 5 runs (6 atoms): from 5 s (484 k-points, light settings) to 11 s (484 k-points, spin-polarised, light settings) on 4 vCPUs (AMD EPYC), summing to 42 s.", "r²SCAN relaxation (6 atoms, 392 k-points, 6 steps): 12 s on 4 vCPUs (AMD EPYC).", "r²SCAN single point with band energies (6 atoms, 484 k-points, bands at 238 k-points): 18 s on 4 vCPUs (AMD EPYC).", "Together these used 5.6 vCPU-minutes."]}}